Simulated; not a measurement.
{"formula": "Ti2FePdPt2Al2", "space_group": "P-4m2", "property": "altermagnetism and spin splitting", "method": {"name": "r²SCAN", "program": "dft", "known_error": "Its classing of a given order agreed with a second analysis for all 137 antiferromagnets in our tests, so it is as sure as the calculated order and structure."}, "notes": ["In the calculated order, spins are opposed in all of the Fe–Fe pairs at 4.32 Å and in none at 6.11 Å. The real crystal's pattern can be another.", "The values leave out spin–orbit coupling.", "The remaining notes are on the crystal's structure and ground state.", "r²SCAN can give a metal moments that are too large, or that the real one lacks, and can choose the wrong order."], "structure": {"cell": {"a": 4.324, "c": 6.205}, "sites": [["Ti", "2g", 0, 0.5, 0.2402], ["Fe", "1a", 0, 0, 0], ["Pd", "1c", 0.5, 0.5, 0.5], ["Pt", "1b", 0.5, 0.5, 0], ["Pt", "1d", 0, 0, 0.5], ["Al", "2g", 0, 0.5, 0.7531]], "relaxed_in": "r²SCAN", "starting_structure": "a calculated one from the Open Quantum Materials Database"}, "values": {"is_altermagnet": false, "largest_spin_moment_within_a_sphere_μB": 2.24}, "ground_state": {"method": "r²SCAN", "program": "dft", "energy_above_hull_meV_per_atom": 0, "magnetic_order": "antiferromagnetic"}, "notes_on_the_results": {"notes": ["It isn't an altermagnet, since a translation takes one spin's atoms to the other's, which makes the two spins' bands the same at every k-point. None of the orders that were searched is one."]}}